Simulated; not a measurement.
{"formula": "Ho2CuB4O10", "space_group": "P2_1/c", "property": "magnetic ground state among collinear orders", "method": {"name": "r²SCAN", "program": "our DFT code", "known_error": "On insulators without a U in our tests, it told rightly whether a magnet has a net moment or is an antiferromagnet in 124 of 135, missed measured ordered moments by 0.4 μB on average, and gave an order to 9 of 22 that really have none. Its competing phases and elements may have used one too. Put on one zero, their energies agreed within 0.13 meV per atom in nine of ten, but about one magnetic run in fifty ended in another state."}, "notes": ["The moments are spins alone, and a site's is that within a sphere whose radius is about 0.4 of its atom's shortest bond.", "A label such as O1 counts that element's sites, in the structure's order.", "Ho is calculated as trivalent, with its 4f electrons held in the core, so their moment and levels are left out. Its PAW file is pslibrary's, regenerated with an added f projector that was set by agreement with VASP."], "caution": "Some of these results are doubtful; see the notes after them.", "values": {"magnetic_order_without_4f_moments": "ferromagnetic", "kind_of_order_is_decided_in_this_method": false, "net_moment_without_4f_moments_μB_per_formula_unit": 1.0, "magnetisation_without_4f_moments_T": 0.076, "site_moments_without_4f_moments_μB": {"Cu": 0.68, "O1": 0.06, "O3": 0.06}, "list_of_orders": [{"order": "parallel spins", "energy_meV_per_magnetic_atom": 0}, {"order": "spins opposed in none of the Cu–Cu pairs at 4.55 Å, half at 5.88 Å and all at 7.22 Å", "energy_meV_per_magnetic_atom": 0.0}, {"order": "spins opposed in none of the Cu–Cu pairs at 4.55 Å, half at 5.88 Å and none at 7.22 Å", "energy_meV_per_magnetic_atom": 0.0}, {"order": "spins opposed in none of the Cu–Cu pairs at 4.55 Å, all at 5.88 Å and none at 7.22 Å", "energy_meV_per_magnetic_atom": 0.0}, {"order": "spins opposed in all of the Cu–Cu pairs at 4.55 Å, all at 5.88 Å and none at 7.22 Å", "energy_meV_per_magnetic_atom": 0.4}]}, "structure": {"cell": {"a": 4.548, "b": 7.222, "c": 9.293, "beta": 90.47}, "sites": [["Ho", "4e", 0.0029, 0.1042, 0.6658], ["Cu", "2a", 0, 0, 0], ["B", "4e", 0.4625, 0.7322, 0.0812], ["B", "4e", 0.4702, 0.0982, 0.1613], ["O", "4e", 0.2151, 0.5897, 0.3355], ["O", "4e", 0.2317, 0.6107, 0.0422], ["O", "4e", 0.3222, 0.5878, 0.6378], ["O", "4e", 0.3401, 0.166, 0.2994], ["O", "4e", 0.3549, 0.2209, 0.046]], "relaxed_in": "r²SCAN", "starting_structure": "a measured one from the Crystallography Open Database"}, "ground_state": {"method": "r²SCAN", "program": "our DFT code", "energy_above_hull_meV_per_atom": 1}, "notes_on_the_results": {"notes": ["By their coarse meshes of k-points, the list's energies can be several meV off.", "The magnetic order is undecided, since the lowest states are too close to rank with confidence. One of them has opposed spins and no net moment, and the values are for another.", "This is the lowest state found from nine collinear starts. The list's distances and energies, per Cu, are from rougher runs with fewer k-points, on the structure relaxed from parallel spins. In the rougher runs, an opposed order at 0.0 meV per Cu has a gap in r²SCAN that is 0.05 eV wider than parallel spins'. The list leaves out further states, from +0.4 up.", "Without a U, the gap in r²SCAN of a compound with moments on an open d shell can be several times too narrow."]}}